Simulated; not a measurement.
{"formula": "YMgAu", "space_group": "P-62m", "property": "optical response and colour of a metal", "method": {"name": "r²SCAN", "program": "dft", "known_error": "In our tests on 21 metals, its reflectance near 633 nm missed the measured one by 4 percentage points in the median, but by 19 to 28 in copper, TiN and AuAl₂, and in an earlier test by 38 in VN."}, "notes": ["The spectrum is that of independent particles, without local fields or spin–orbit coupling. The free electrons' damping isn't calculated, but taken as 0.1 eV. The transitions between bands are smeared by 0.1 eV, and their lifetimes, which would smooth peaks and dips, are left out.", "A reflectance is a flat surface's at normal incidence, and the colour is that of its mirror reflection in daylight. They and ε are means over polarisations. The film is free-standing and has that mean ε, and the sunlight is AM1.5G. The sphere is far smaller than the wavelength, and a value for a range is a mean over photon energy. The dip is the lowest clear local minimum from 390 to 750 nm, and its place is only rough.", "r²SCAN puts the filled d bands of Au too high, so any transitions from them begin too low, in a true metal by some tenths of an eV.", "The lowest plasmon is taken as the first energy at which ε₁ rises through zero with an ε₂ under 2, or under 5 if that zero is sharp. The strongest peak of energy loss can lie far higher. Over 8 eV ε₁ often grazes zero, so the plasmon can be many eV wide, and another zero could have counted. Its energy hasn't been tested against measurement."], "values": {"unscreened_plasma_energy_of_free_electrons_eV": 3.9, "least_unscreened_plasma_energy_over_polarisations_eV": 3.19, "polarisation_of_plasmon_and_onset": "along c", "lowest_plasmon_eV": 11.75, "interband_onset_eV": null, "reflectance_percent": {"450 nm": 55, "550 nm": 64, "633 nm": 64, "650 nm": 63}, "permittivity_at_633_nm": {"ε1": -8.9, "ε2": 20}, "dip_in_reflectance": {"wavelength_nm": 430, "reflectance_percent": 53}, "interband_ε2": {"0.5 eV": 74, "0.75 eV": 49, "1 eV": 25, "1.25 eV": 24, "1.5 eV": 18, "2 eV": 19, "3 eV": 8.0, "5 eV": 6.8}, "plasmonic_quality_−ε1/ε2_at_633_nm": 0.44, "colour_CIELAB": {"L*": 84, "a*": -4, "b*": 7, "C*": 8}, "sunlight_absorbed_by_an_opaque_piece_percent": 36, "daylight_through_a_10_nm_film_percent": 26, "width_of_hyperbolic_range_eV": 0.0, "absorption_of_a_small_sphere_in_water_um2_per_um3": {"400 to 700 nm": 23, "700 to 1350 nm": 6.0}, "mean_interband_ε2_from_800_to_2500_nm": 36}, "structure": {"cell": {"a": 7.573, "c": 4.102}, "sites": [["Y", "3f", 0.4113, 0, 0], ["Mg", "3g", 0.7546, 0, 0.5], ["Au", "1a", 0, 0, 0], ["Au", "2d", "1/3", "2/3", 0.5]], "relaxed_in": "r²SCAN", "starting_structure": "a calculated one from the Materials Project"}, "ground_state": {"method": "r²SCAN", "program": "dft", "energy_above_hull_meV_per_atom": 0, "magnetic_order": "none"}, "notes_on_the_results": {"notes": ["The free electrons' plasma energy is 3.90 eV (3.2 across c and 5.0 along c). The plasmon is given for light polarised along c, where the crystal conducts best. That polarisation's ε₁ first rises through zero at 3.99 eV, but with an ε₂ of 3.4 that is too damped to count as a plasmon. With such a loss a zero counts only if its width is under a fifth of its energy, and this one's width is 1.26 eV. The lowest zero that is sharp, or has little loss, is the plasmon at 11.75 eV.", "Up to 8 eV, the mean ε₂ of the transitions between bands has local peaks of 23 at 1.8 eV and 6.9 at 5.1 eV. For light polarised along c, the ε₂ of the transitions between bands is already over 1 at 0.3 eV, the lowest energy that is looked at, so no onset is given. A clear window, in which it stays under 1 just above the plasmon, is looked for only where the plasmon lies under 5 eV.", "At 633 nm, depending on the polarisation, it reflects 63% across c and 67% along c, a contrast of 4 points.", "Between 0.5 and 5 eV, a small sphere of it in water absorbs with its most prominent peak at 3.67 eV, where its cross-section for each volume is 100 μm² per μm³ and ε is −2.6 + 3.4i for the polarisation that absorbs most. The sphere's plasmon needs ε₁ near −3.5 and a small ε₂.", "From 5.64 eV to 5.86 eV, ε₁ is negative for one polarisation and positive for another, and that is the widest of several such stretches. But to count as hyperbolic it has to be larger in size than ε₂ in both, and no such range is 0.05 eV wide. Within that stretch it comes nearest at 5.80 eV, where ε is 0.27 + 5.3i across c and −0.79 + 5.7i along c."]}, "run_times": {"this_property": ["r²SCAN single point with independent-particle optics (9 atoms, 396 k-points, 136 bands, k·p interpolation between the k-points): 2.0 min on 4 vCPUs (AMD EPYC)."]}}